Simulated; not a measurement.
{"material": "Hf0.5Zr0.5O2 with Sc on 9.38% of the cation sites and V on 9.38% of the cation sites, stress-free", "series": ["Hf0.5Zr0.5O2 with 3 X on cation sites and 3 V on cation sites, in a cell of 32 formula units, stress-free: the element X changes", "Hf0.5Zr0.5O2 with n Sc on cation sites and n V on cation sites, in a cell of 32 formula units, stress-free: the number n changes", "Fluorite oxides with 3 Sc on cation sites and 3 V on cation sites, in a cell of 32 formula units, stress-free: the host changes"], "method": "Plane-wave PAW DFT in our DFT code, with static nuclei, in a neutral periodic cell of 32 formula units, Hf13Zr13Sc3V3O64. Structures were searched with the learned potential PET-MAD, which also proposed the steps, and relaxed on r²SCAN+rVV10's forces at the k-point (¼, ¼, ¼). Values in r²SCAN, PBEsol and LDA are each relaxed again in that functional, on its own lattice, and HSE06's are single points on the r²SCAN+rVV10 structures. Energies, gaps and charges are taken on four k-points that include Γ, after a search for lower electronic states, which also tries spin in the main method, and in the others if the gap is narrow. A gap is between the last filled and the first empty level there, a defect's included. The smooth cutoff is centred at 570 eV, or 510 eV in HSE06. The cell's edges are free and its angles held. The polar phase's long axis is a, its polar and spacer layers alternate along b, and its polar axis is c. Space groups are those of the pure oxides. The starting state was tested for a plateau by relaxing its atoms further, towards 0.001 eV/Å, and then its cell if they moved, and any fall of over 0.5 meV per formula unit was kept. The reversed states and any minimum on a route weren't tested so. The cations are in one fixed quasi-random arrangement. Coordinations are Hoppe's effective ones, with their weighted bond lengths. The dopants' and vacancies' sites aren't searched again in the reversed state, so it can differ in energy. Uniform reversal is a climbing elastic band on which the rows of anions along c are held in step, as is the ions' net shift along a and b. The atoms are otherwise free. A barrier is its top over the starting state. That top wasn't tested for a second unstable direction, so a lower way may lie beside it. The polarisation is half the charge that a reversal moves along c, by Berry phases. Those phases, and the images' and the reversed state's energies, are at (¼, ¼, ¼). The steepest slope is the field along c at which the band's own path would run downhill throughout. Nothing is relaxed in a field, so it only estimates the intrinsic coercive field. Real films switch by nuclei and moving walls, at lower fields. The free path holds no atoms, and its barrier depends on the cell's size. It was searched with PET-MAD, on which its way between the saddles rests. The other methods have only the saddle that is highest in the main one.", "known_errors": ["The checks against measurements give mean differences, for r²SCAN+rVV10 unless another method is named. Our marks were set beforehand. A value's is in brackets, and changes between compositions or stresses have to be within 50% of their size, with 80% going the right way.", "The polarisation by the tetragonal route, against spontaneous ones inferred from Y-doped HfO2 films: 12% off on 3 values (mark 20%). This met our marks.", "That polarisation, against √3 times the remanent one of (111) HfO2 films with Ce, Y or Zr: 2.1 times as large on 5 values (mark 20%); the changes are 46% off; 2 of 2 go the right way. This missed our marks. A remanent value counts only the part of a film that is polar and switches.", "The steepest slope of a uniform reversal's energy against its polarisation, on the route where it's least, against the coercive fields along c of (111) HfO2 films with Ce, Y or Zr: 7.7 times as large on 5 values (mark 50%). This missed our marks. Films switch by nuclei and moving walls.", "Barriers have no measured values. Other dopants weren't checked, nor the effects of vacancies or strain.", "VASP's r²SCAN+rVV10 differs by 4% on 22 barriers (of 74 meV per formula unit on average).", "In undoped crystals, on 24 barriers (of 106 meV per formula unit on average), the differences from the RPA are 5% for r²SCAN+rVV10, 7% for r²SCAN, 5% for PBEsol, 9% for LDA and 12% for HSE06.", "The free path is searched twice, the second time harder, and the lower sound one is kept. ", "Our DFT code warns that the Berry phases' mesh is coarse, but 2×2×4 k-points changed 15 polarisations by 0.3% at most.", "Another quasi-random arrangement of the dopants changed 48 uniform barriers by 11% on average, and 37 meV per formula unit at most."], "doubts": ["Some of these results are doubtful; see the notes after them."], "starting_state": {"r²SCAN+rVV10": {"a_b_c_A": [5.275, 5.004, 5.05], "volume_per_cation_site_A3": 33.33, "by_element": {"Sc": {"coordination": 6.2, "bond_A": 2.139, "bader_charge_e": 2.13}, "Hf": {"coordination": 6.4, "bond_A": 2.116, "bader_charge_e": 2.72}, "Zr": {"coordination": 6.7, "bond_A": 2.137, "bader_charge_e": 2.69}, "V": {"coordination": 4.4, "bond_A": 1.813, "bader_charge_e": 2.35}, "O": {"coordination": 3.1, "bond_A": 2.079, "bader_charge_e": -1.31}}, "mean_anion_shifts_from_fluorite_A": {"tetragonal_along_a": 0.388, "polar_along_c": 0.241, "antipolar_along_c": 0.28}}, "gap_eV": {"r²SCAN+rVV10": 1.92, "HSE06": 3.05}}, "uniform_reversal": {"by the tetragonal structure": {"motion": "The threefold oxygens go back through their fluorite sites, and the same layers end polar.", "barrier_meV_per_formula_unit": {"r²SCAN+rVV10": 37.1, "r²SCAN": 38.9, "PBEsol": 39.4, "LDA": 37.5, "HSE06": 35.3}, "polarisation_uC_per_cm2": {"r²SCAN+rVV10": 44.0, "r²SCAN": 41.6, "PBEsol": 44.6, "LDA": 49.9}, "steepest_slope_as_a_field_there_and_back_MV_per_cm": {"PBEsol": [31.2, 33.9], "LDA": [21.4, 27.0]}, "reversed_state's_energy_meV_per_formula_unit": {"r²SCAN+rVV10": -0.9, "r²SCAN": -3.2, "PBEsol": 0.3, "LDA": 3.5}, "no_field": "In r²SCAN+rVV10 and r²SCAN the band takes another way, or is too irregular for one.", "r²SCAN+rVV10": {"tetragonal_minimum": "yes", "note": "A structure on the way lies below both polar states, so they're only metastable against it.", "anions'_mean_travel_against_the_cations_A": 0.461, "effective_charge_of_an_anion_over_that_travel_e": -1.99, "images": {"charge_switched_uC_per_cm2": [0.0, 7.3, 15.5, 22.2, 28.1, 38.0, 43.1, 45.2, 46.1, 48.2, 52.7, 62.6, 72.3, 81.1, 88.0], "energy_meV_per_formula_unit": [0.0, 6.7, 20.3, 32.8, 37.0, 26.0, 10.6, -9.1, -19.1, -4.0, 21.8, 31.8, 26.9, 10.1, -0.9], "largest_force_left_eV_per_A": 0.04}}, "top": {"r²SCAN+rVV10": {"a_b_c_A": [5.219, 5.045, 5.047], "volume_per_cation_site_A3": 33.22, "by_element": {"Sc": {"coordination": 6.4, "bond_A": 2.159, "bader_charge_e": 2.14}, "Hf": {"coordination": 6.3, "bond_A": 2.117, "bader_charge_e": 2.73}, "Zr": {"coordination": 6.3, "bond_A": 2.127, "bader_charge_e": 2.69}, "V": {"coordination": 4.1, "bond_A": 1.78, "bader_charge_e": 2.35}, "O": {"coordination": 2.9, "bond_A": 2.068, "bader_charge_e": -1.31}}, "mean_anion_shifts_from_fluorite_A": {"tetragonal_along_a": 0.318, "polar_along_c": 0.089, "antipolar_along_c": 0.104}}, "gap_eV": {"r²SCAN+rVV10": 2.31, "HSE06": 3.49}}}, "with the layers changing roles": {"motion": "The spacer layers turn polar as the polar ones turn into spacers. Halfway is the Pbcn structure, or the tetragonal one where the antipolar shift vanishes.", "no_band_to_a_reversed_state": "In r²SCAN+rVV10 the reversed state distorted past our own limits for counting it as that phase, or changed its variant. It ended 0.23 Å rms from the pure polar phase, with 4 atoms over 0.7 Å from its sites, and 18% of the way to the monoclinic phase."}, "across the cation planes": {"motion": "The threefold oxygens go on through a plane of cations, by the Pbcm structure. That moves charge the opposite way to the other two routes.", "barrier_meV_per_formula_unit": {"r²SCAN+rVV10": 113.2, "r²SCAN": 131.9, "PBEsol": 114.2, "LDA": 102.2, "HSE06": 151.8}, "polarisation_uC_per_cm2": {"r²SCAN+rVV10": 76.7, "r²SCAN": 78.4, "PBEsol": 76.3, "LDA": 71.8}, "steepest_slope_as_a_field_there_and_back_MV_per_cm": {"r²SCAN+rVV10": [13.3, 9.9], "r²SCAN": [14.9, 10.6], "PBEsol": [13.6, 10.2], "LDA": [13.9, 11.6]}, "reversed_state's_energy_meV_per_formula_unit": {"r²SCAN+rVV10": 2.4, "r²SCAN": 1.0, "PBEsol": 3.7, "LDA": 3.8}, "r²SCAN+rVV10": {"anions'_mean_travel_against_the_cations_A": 0.794, "effective_charge_of_an_anion_over_that_travel_e": -2.01, "images": {"charge_switched_uC_per_cm2": [0.0, 7.5, 16.7, 29.1, 41.4, 56.7, 73.2, 93.2, 110.0, 122.9, 134.4, 143.9, 153.4], "energy_meV_per_formula_unit": [0.0, 9.0, 30.3, 63.3, 87.7, 105.4, 113.0, 100.3, 76.2, 51.4, 28.3, 12.0, 2.4], "largest_force_left_eV_per_A": 0.07}}, "top": {"r²SCAN+rVV10": {"a_b_c_A": [5.218, 4.929, 4.997], "volume_per_cation_site_A3": 32.13, "by_element": {"Sc": {"coordination": 5.9, "bond_A": 2.122, "bader_charge_e": 2.12}, "Hf": {"coordination": 6.4, "bond_A": 2.122, "bader_charge_e": 2.71}, "Zr": {"coordination": 6.3, "bond_A": 2.129, "bader_charge_e": 2.67}, "V": {"coordination": 5.3, "bond_A": 1.874, "bader_charge_e": 2.34}, "O": {"coordination": 3.0, "bond_A": 2.076, "bader_charge_e": -1.3}}, "mean_anion_shifts_from_fluorite_A": {"tetragonal_along_a": 0.361, "polar_along_c": 0.613, "antipolar_along_c": 0.614}}, "gap_eV": {"r²SCAN+rVV10": 2.04, "HSE06": 3.15}}}}, "easiest_uniform_route": {"r²SCAN+rVV10": "by the tetragonal structure", "r²SCAN": "by the tetragonal structure", "PBEsol": "by the tetragonal structure", "LDA": "by the tetragonal structure", "HSE06": "by the tetragonal structure"}, "lowest_free_path_found": {"search": "PET-MAD relaxed 8 paths, towards 2 reversed states. The one that was kept, by its r²SCAN+rVV10 top, began as the route by the tetragonal structure, taken as a moving front. It has 5 high summits in PET-MAD, of which r²SCAN+rVV10 refined 2.", "barrier_meV_per_formula_unit": {"r²SCAN+rVV10": 12.9, "r²SCAN": 11.3, "PBEsol": 15.4, "LDA": 15.8, "HSE06": 7.6}, "PET-MAD": {"deepest_well_on_the_way_under_both_polar_states_meV_per_formula_unit": 5}, "r²SCAN+rVV10": {"barrier_eV_per_cell": 0.41, "barrier_over_the_lowest_uniform_one": 0.35, "rows_of_oxygen_at_the_top": {"under a fifth of the way": 3, "on their way": 5, "over four fifths of the way": 0}}, "top": {"r²SCAN+rVV10": {"a_b_c_A": [5.25, 5.041, 5.053], "volume_per_cation_site_A3": 33.43, "by_element": {"Sc": {"coordination": 5.7, "bond_A": 2.123, "bader_charge_e": 2.13}, "Hf": {"coordination": 6.2, "bond_A": 2.107, "bader_charge_e": 2.73}, "Zr": {"coordination": 6.4, "bond_A": 2.135, "bader_charge_e": 2.69}, "V": {"coordination": 4.3, "bond_A": 1.795, "bader_charge_e": 2.35}, "O": {"coordination": 2.9, "bond_A": 2.065, "bader_charge_e": -1.31}}, "mean_anion_shifts_from_fluorite_A": {"tetragonal_along_a": 0.355, "polar_along_c": 0.099, "antipolar_along_c": 0.123}}, "gap_eV": {"r²SCAN+rVV10": 2.58, "HSE06": 3.76}}}, "changes": {"from": "Hf0.5Zr0.5O2, stress-free", "the barrier to uniform reversal by the tetragonal structure, in meV per formula unit": {"r²SCAN+rVV10": -25.1, "r²SCAN": -22.2, "PBEsol": -19.8, "LDA": -19.4, "HSE06": -24.1, "methods_agree_on_the_sign": "yes"}, "the barrier to uniform reversal across the cation planes, in meV per formula unit": {"r²SCAN+rVV10": -35.0, "r²SCAN": -29.9, "PBEsol": -38.2, "LDA": -46.1, "HSE06": -29.7, "methods_agree_on_the_sign": "yes"}, "the barrier on the lowest free path found, in meV per formula unit": {"r²SCAN+rVV10": -43.9, "r²SCAN": -50.1, "PBEsol": -40.9, "LDA": -40.1, "methods_agree_on_the_sign": "yes", "note": "The two paths lead to different reversed states, by different routes, which the methods can rank differently."}, "the polarisation that reverses by the tetragonal structure, in μC/cm²": {"r²SCAN+rVV10": -9.8, "r²SCAN": -10.4, "PBEsol": -9.9, "LDA": -6.8, "methods_agree_on_the_sign": "yes"}, "the polarisation that reverses across the cation planes, in μC/cm²": {"r²SCAN+rVV10": 9.4, "r²SCAN": 9.9, "PBEsol": 9.3, "LDA": 5.1, "methods_agree_on_the_sign": "yes"}}, "r²SCAN+rVV10_structure_at_the_top_by_the_tetragonal_structure": {"cell_A": [[10.438, 0.0, 0.0], [0.0, 10.09, 0.0], [0.0, 0.0, 10.094]], "fractional_positions": {"Sc": "0.0070 0.0076 0.0136; 0.5044 0.2476 0.2669; 0.5095 0.4916 0.5151", "Hf": "0.0123 0.0085 0.5046; 0.9968 0.2507 0.7630; 0.0114 0.4957 0.5060; 0.0047 0.7568 0.2598; 0.2706 0.2490 0.5048; 0.2571 0.7444 0.5017; 0.4952 0.2484 0.7603; 0.5062 0.5085 0.0037; 0.5052 0.7451 0.2594; 0.7576 0.9954 0.7731; 0.7490 0.2514 0.0097; 0.7558 0.2361 0.5220; 0.7699 0.7618 0.0185", "Zr": "0.9966 0.2521 0.2618; 0.0040 0.5087 0.0066; 0.9881 0.7467 0.7561; 0.2462 0.0116 0.2509; 0.2378 0.0036 0.7554; 0.2531 0.2436 0.9996; 0.2447 0.5054 0.7580; 0.2612 0.7540 0.0126; 0.5073 0.0068 0.0188; 0.5017 0.9962 0.5119; 0.7440 0.0071 0.2661; 0.7484 0.5010 0.7541; 0.7555 0.7294 0.5001", "V": "0.2384 0.5020 0.2606; 0.4815 0.7423 0.7659; 0.7264 0.4952 0.2617", "O": "0.1416 0.1345 0.1316; 0.1143 0.1384 0.3804; 0.1479 0.1315 0.6266; 0.1088 0.1361 0.8829; 0.0805 0.3904 0.1478; 0.1676 0.3938 0.3834; 0.1007 0.3801 0.6386; 0.1508 0.3858 0.8902; 0.1684 0.6254 0.1555; 0.0964 0.6387 0.3962; 0.1500 0.6363 0.6408; 0.1037 0.6409 0.8943; 0.1107 0.8806 0.1538; 0.1618 0.8920 0.4073; 0.0750 0.8950 0.6620; 0.1678 0.8943 0.9096; 0.3908 0.1452 0.1292; 0.3625 0.1005 0.3882; 0.3991 0.1290 0.6303; 0.3593 0.1125 0.8804; 0.3233 0.4032 0.1593; 0.4182 0.3474 0.4122; 0.3509 0.3732 0.6536; 0.4061 0.3610 0.9085; 0.4181 0.6463 0.1179; 0.3384 0.5985 0.3674; 0.4050 0.6340 0.6400; 0.3496 0.6137 0.8873; 0.3614 0.8899 0.1386; 0.4118 0.8421 0.4044; 0.3304 0.8739 0.6396; 0.4177 0.8515 0.8909; 0.6429 0.1278 0.1397; 0.6115 0.1311 0.3962; 0.6485 0.0987 0.6413; 0.6061 0.1486 0.8953; 0.5817 0.3897 0.1472; 0.6740 0.3829 0.3830; 0.6062 0.3534 0.6328; 0.6533 0.4005 0.8984; 0.6681 0.6221 0.1377; 0.5992 0.6222 0.3819; 0.6533 0.6065 0.6230; 0.5897 0.6530 0.8723; 0.6072 0.8796 0.1616; 0.6579 0.8839 0.4182; 0.5686 0.8535 0.6812; 0.6670 0.9077 0.9268; 0.8869 0.1445 0.1377; 0.8619 0.1057 0.3947; 0.8994 0.1135 0.6413; 0.8550 0.1275 0.8882; 0.8263 0.3974 0.1680; 0.9191 0.3427 0.4245; 0.8464 0.3550 0.6649; 0.9033 0.3650 0.9139; 0.9220 0.6527 0.1151; 0.8408 0.5926 0.3572; 0.9006 0.6112 0.6226; 0.8467 0.6251 0.8795; 0.8583 0.8859 0.1519; 0.9115 0.8499 0.4092; 0.8203 0.8454 0.6575; 0.9087 0.8721 0.8960"}}, "notes_on_the_results": {"doubts": ["On the free path HSE06 has only a point at the r²SCAN+rVV10 top, and is much lower there. Its own top may lie elsewhere on that path and be higher."]}, "run_times": ["tighter r²SCAN+rVV10 relaxations of the phases in our DFT code, 13 runs (96 atoms): 58 to 117 s each on 8 vCPUs (AMD EPYC 9755, Intel Xeon 6975P-C).", "one route's r²SCAN+rVV10 relaxations and elastic bands in our DFT code, with starts and steps from PET-MAD, 4 runs (96 atoms): 419 to 1,630 s each on 8 vCPUs (AMD EPYC 9755, Intel Xeon 6975P-C).", "a search for paths with PET-MAD, and its r²SCAN+rVV10 saddles in our DFT code, 2 runs (96 atoms): 1,205 to 2,088 s each on 16 vCPUs (AMD EPYC 9755).", "r²SCAN+rVV10 single points in our DFT code, with a search for lower electronic states and Bader charges (96 atoms): 2,334 s on 8 vCPUs (AMD EPYC 9755).", "the phases, bands and saddle relaxed again in r²SCAN, in our DFT code, with steps from PET-MAD (96 atoms): 1,898 s on 8 vCPUs (AMD EPYC 9755).", "tighter r²SCAN relaxations of the phases in our DFT code (96 atoms): 408 s on 8 vCPUs (AMD EPYC 9755).", "r²SCAN single points in our DFT code, with a search for lower electronic states (96 atoms): 922 s on 8 vCPUs (AMD EPYC 9755).", "the phases, bands and saddle relaxed again in PBEsol, in our DFT code, with steps from PET-MAD (96 atoms): 1,419 s on 8 vCPUs (AMD EPYC 9755).", "tighter PBEsol relaxations of the phases in our DFT code (96 atoms): 244 s on 8 vCPUs (AMD EPYC 9755).", "PBEsol single points in our DFT code, with a search for lower electronic states (96 atoms): 276 s on 8 vCPUs (AMD EPYC 9755).", "the phases, bands and saddle relaxed again in LDA, in our DFT code, with steps from PET-MAD (96 atoms): 2,021 s on 8 vCPUs (AMD EPYC 9755).", "tighter LDA relaxations of the phases in our DFT code (96 atoms): 271 s on 8 vCPUs (AMD EPYC 9755).", "LDA single points in our DFT code, with a search for lower electronic states (96 atoms): 248 s on 8 vCPUs (AMD EPYC 9755).", "HSE06 single points in our DFT code, with a search for lower electronic states (96 atoms): 70 s on one H100.", "r²SCAN+rVV10 single points in our DFT code, with a search for lower electronic states and Berry phases (96 atoms): 2,063 s on 8 vCPUs (AMD EPYC 9755).", "r²SCAN single points in our DFT code, with a search for lower electronic states and Berry phases (96 atoms): 1,743 s on 8 vCPUs (AMD EPYC 9755).", "PBEsol single points in our DFT code, with a search for lower electronic states and Berry phases (96 atoms): 509 s on 8 vCPUs (AMD EPYC 9755).", "LDA single points in our DFT code, with a search for lower electronic states and Berry phases (96 atoms): 427 s on 8 vCPUs (AMD EPYC 9755)."]}